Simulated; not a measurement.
{"formula": "MgNi9Ge2", "space_group": "P4/mmm", "property": "plasma frequency and Fermi velocity", "method": {"name": "r²SCAN", "program": "The DFT code and BoltzTraP2 26.3.1", "known_error": "In our tests on 28 metals, its plasma frequencies missed the measured ones by 13% in the median and were mostly too high, most of all in the magnets Fe and FeSn, at 1.7 and 2.6 times the measured."}, "notes": ["BoltzTraP2 interpolated the bands from 164 irreducible k-points. The sums over the Fermi surface are at 300 K, without spin–orbit coupling. The plasma frequency is Drude's, unscreened. All electrons are taken to have one mean free path λ, which isn't calculated. Correlations that make electrons heavier are left out.", "These are the figures of the magnetic order that is given, and can change much with that order.", "The remaining notes are on the crystal's structure and ground state.", "r²SCAN can give a metal moments that are too large, or that the real one lacks, and can choose the wrong order."], "caution": "The crystal's structure or ground state is in some doubt; see the notes after the results.", "values": {"plasma_frequency_eV": 2.75, "rms_fermi_velocity_1e5_m_per_s": 2.24, "resistivity_times_mean_free_path_1e-16_ohm_m2": 17.8, "lowest_plasma_frequency_eV": 2.42, "highest_plasma_frequency_eV": 2.9, "resistivity_times_mean_free_path_along_best_axis_1e-16_ohm_m2": 16.5, "resistivity_times_mean_free_path_along_worst_axis_1e-16_ohm_m2": 21.1, "spin_polarisation_of_current_percent": 17}, "structure": {"cell": {"a": 3.56, "c": 10.66}, "sites": [["Mg", "1a", 0, 0, 0], ["Ni", "1c", 0.5, 0.5, 0], ["Ni", "2e", 0, 0.5, 0.5], ["Ni", "2h", 0.5, 0.5, 0.3376], ["Ni", "4i", 0, 0.5, 0.1732], ["Ge", "2g", 0, 0, 0.3334]], "relaxed_in": "r²SCAN", "starting_structure": "a calculated one from the Alexandria database"}, "ground_state": {"method": "r²SCAN", "program": "dft", "energy_above_hull_meV_per_atom": 39, "magnetic_order": "ferromagnetic", "kind_of_order_is_decided_in_this_method": false}, "notes_on_the_results": {"notes": ["The plasma frequency is 2.90 eV in the ab plane and 2.42 along c, with a root mean square of 2.75.", "The resistivity times λ is 16.5 × 10⁻¹⁶ Ω m² in the ab plane and 21.1 along c, with a harmonic mean of 17.8.", "The mean plasma frequency is 2.10 eV for the majority spin and 1.77 eV for the minority spin, which add in squares. In these sums the two spins have 0.11 and 0.54 states per eV and atom, with root-mean-square velocities of 4.26 and 1.58 × 10⁵ m/s. With one relaxation time, the current's spin polarisation is 17%, in favour of the majority spin.", "The remaining notes are on the crystal's structure and ground state.", "The magnetic order is undecided, since the lowest states are too close to rank with confidence."]}, "run_times": {"this_property": ["r²SCAN single point with band energies, 3 runs (12 atoms, 784 k-points, spin-polarised): from 16 s (bands at 164 k-points) to 61 s (bands at 320 k-points) on 16 vCPUs, summing to 1.7 min.", "BoltzTraP2, band interpolation and Boltzmann transport, 2 runs (12 atoms, 22 bands): 7 s (60 irreducible k-points) and 8 s (164 irreducible k-points) on 4 vCPUs (AMD EPYC).", "Together these used 29 vCPU-minutes."]}}